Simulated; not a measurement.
{"formula": "CdSiO3", "space_group": "P2_1/c", "property": "band gap", "method": {"name": "HSE06, without phonons or spin–orbit coupling, but for the values that name the coupling", "program": "dft", "known_error": "In our tests on crystals other than halides to which it gave 4 to 6 eV, HSE06 missed 14 measured band gaps by 0.4 eV on average, nearly always too narrow, and 28 edges of absorption by as much, either way."}, "notes": ["HSE06's band edges were sought on its k-mesh, at points where the ground state's bands lie at or near their edges, and where its own levels pointed to a narrower gap. So a place that symmetry doesn't fix is usually taken from those bands, and is only rough.", "Coordinates of k are in the reciprocal axes of the conventional cell."], "values": {"band_gap_eV": 4.44, "gap_type": "indirect", "valence_top_at": "near k = (0.46, 0, 0.33)", "conduction_bottom_at": "Γ", "least_direct_gap_eV": 4.49, "least_direct_gap_at": "Γ", "band_gap_with_spin_orbit_eV": 4.44}, "measured": ["Measured: band gap 5.1 eV (powder, 10 K, synchrotron UV-VUV luminescence excitation edge)."], "structure": {"cell": {"a": 6.977, "b": 7.279, "c": 15.084, "beta": 94.83}, "sites": [["Cd", "4e", 0.0121, 0.1241, 0.2485], ["Cd", "4e", 0.2506, 0.6282, 0.5996], ["Cd", "4e", 0.2538, 0.1203, 0.6017], ["Si", "4e", 0.2385, 0.1615, 0.91], ["Si", "4e", 0.2393, 0.5891, 0.9103], ["Si", "4e", 0.4536, 0.6238, 0.3014], ["O", "4e", 0.0425, 0.1239, 0.8463], ["O", "4e", 0.0419, 0.6291, 0.8486], ["O", "4e", 0.2261, 0.1198, 0.0132], ["O", "4e", 0.2309, 0.6289, 0.0145], ["O", "4e", 0.2984, 0.1243, 0.4003], ["O", "4e", 0.3049, 0.6242, 0.2136], ["O", "4e", 0.3173, 0.1254, 0.2044], ["O", "4e", 0.415, 0.6979, 0.8664], ["O", "4e", 0.4155, 0.0548, 0.8657]], "relaxed_in": "r²SCAN", "starting_structure": "a measured one from the Crystallography Open Database"}, "ground_state": {"method": "r²SCAN", "program": "dft", "energy_above_hull_meV_per_atom": 0, "band_gap_eV": 3.32, "magnetic_order": "none"}, "notes_on_the_results": {"notes": ["Spin–orbit coupling doesn't change the gap in r²SCAN on this structure, and so is taken not to change HSE06's."]}, "run_times": {"this_property": ["HSE06 single point with band energies (60 atoms, 8 k-points, bands at 5 k-points): 71 s on 32 vCPUs (AMD EPYC).", "r²SCAN+SOC single point with band energies (60 atoms, 18 k-points, with a search for the band edges over many further k-points): 2.1 min on 16 vCPUs (Intel Xeon).", "Together these used 72 vCPU-minutes.", "Of these, the runs added for a study of the band edges with spin–orbit coupling (methods run: r²SCAN+SOC) used 34 vCPU-minutes.", "A calculation may also rest on runs that weren't added for it."]}}